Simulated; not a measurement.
{"formula": "Y2RuAu", "space_group": "P4/mmm", "property": "Mössbauer parameters", "of": {"nucleus": "197Au"}, "method": {"name": "r²SCAN", "program": "dft", "known_error": "Those of linear gold(I) were 11 to 38% too small, and those of square-planar gold(III) up to 1.9 mm/s off, most of all where the measured one is near zero."}, "notes": ["Spin–orbit coupling is left out, which can move the gradients at and beside Au. In our tests it moved some heavy elements' by next to nothing, and Bi's in Bi₂Se₃ by over half.", "The line was fitted to shifts from −1.47 to +2.45 mm/s, so one outside that range may be further off."], "caution": "The crystal's structure or ground state is in some doubt; see the notes after the results.", "structure": {"cell": {"a": 4.921, "c": 3.506}, "sites": [["Y", "2e", 0, 0.5, 0.5], ["Ru", "1a", 0, 0, 0], ["Au", "1c", 0.5, 0.5, 0]], "relaxed_in": "r²SCAN", "starting_structure": "a calculated one from the Alexandria database"}, "values": {"sites": {"Au": {"isomer_shift_mm_per_s": null, "quadrupole_splitting_mm_per_s": 0.69, "Vzz_1e21_V_per_m2": 6.46, "asymmetry": 0, "Vzz_axis": "along c"}}}, "ground_state": {"method": "r²SCAN", "program": "dft", "energy_above_hull_meV_per_atom": 67, "magnetic_order": "none"}, "notes_on_the_results": {"notes": ["The parameters are for atoms at rest. Velocities are for the γ ray of 77.3 keV. The splitting has the sign of eQVzz, for the ground level's tabulated quadrupole moment Q of +547 mb (Stone, IAEA, INDC(NDS)-0833, 2021).", "At Au the isomer shift comes out as +6.41 mm/s.", "By Löwdin's projections in the DFT code, Au's d orbitals hold 9.57 electrons, and dxy + dx²−y² − (dxz + dyz)/2 − dz² is −0.01, with z along the axis of Vzz. These counts move charge from anions to cations, so they compare only between sites with like neighbours, and to about 0.03 electron. A positive imbalance makes Vzz more positive, but uneven p orbitals, which aren't counted, often outweigh it.", "The isomer shift is against a source in Pt, from the density at the nucleus by a straight line that is fitted to the measured shifts of 12 sites. It misses those by nearly a fifth of their range, so the shift isn't given as a value.", "The remaining notes are on the crystal's structure and ground state.", "The crystal lies 67 meV per atom above another structure of this formula, one from Alexandria in space group P4/mmm too but with its atoms arranged differently."]}, "run_times": {"this_property": ["r²SCAN single point with electric field gradients (4 atoms, 11,264 k-points): 36 s on 4 vCPUs (AMD EPYC).", "r²SCAN single point with electric field gradients on a coarser k-mesh as a check (4 atoms, 4,608 k-points): 47 s on 4 vCPUs (Intel Xeon).", "r²SCAN single point (4 atoms, 2,560 k-points): 38 s on 4 vCPUs (Intel Xeon).", "Together these used 8.1 vCPU-minutes."]}}